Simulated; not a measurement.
{"formula": "K3(HF)2(HSO4)(SO4)", "space_group": "C2", "property": "refractive index and optical absorption", "method": {"name": "r²SCAN by independent particles, moved to HSE06's gap, without excitons, local fields, phonons or spin–orbit coupling", "program": "dft", "known_error": "In our tests on 54 crystals with direct gaps over 1.2 eV, it missed the refractive index measured below the gap by 3% on average, while Abbe numbers were about a quarter too high, and absorption near the edge was often only half the measured."}, "notes": ["The onsets share the error of HSE06's gap. In our tests on 19 crystals other than halides to which it gave over 6 eV, HSE06 missed the measured gap, mostly an edge of absorption, by 0.65 eV on average, and was usually too narrow.", "The remaining notes are on the crystal's structure and ground state.", "The gap in r²SCAN is typically 20 to 30% too narrow, by our tests."], "structure": {"cell": {"a": 20.543, "b": 6.138, "c": 8.217, "beta": 109.89}, "sites": [["K", "2a", 0, 0, 0], ["K", "2b", 0, 0.227, 0.5], ["K", "4c", 0.16, 0.4495, 0.0707], ["K", "4c", 0.2283, 0.4575, 0.6632], ["H", "4c", 0.0061, 0.4783, 0.1759], ["H", "4c", 0.0816, 0.7635, 0.6523], ["H", "4c", 0.1335, 0.1098, 0.3646], ["S", "4c", 0.0996, 0.7257, 0.3572], ["S", "4c", 0.1524, 0.9511, 0.862], ["O", "4c", 0.0572, 0.6292, 0.1868], ["O", "4c", 0.0789, 0.8552, 0.7521], ["O", "4c", 0.0802, 0.9607, 0.3566], ["O", "4c", 0.0833, 0.6119, 0.4976], ["O", "4c", 0.1452, 0.9946, 0.0297], ["O", "4c", 0.163, 0.1478, 0.7754], ["O", "4c", 0.1729, 0.7065, 0.3778], ["O", "4c", 0.2032, 0.7803, 0.8703], ["F", "4c", 0.0298, 0.36, 0.8373], ["F", "4c", 0.1695, 0.2215, 0.3676]], "relaxed_in": "r²SCAN", "starting_structure": "a measured one from the Crystallography Open Database"}, "values": {"refractive_index_at_long_wavelengths": 1.49, "electronic_permittivity": 2.21, "refractive_index_at_589_nm": 1.49, "refractive_index_at_589_nm_by_polarisation": {"at 52° from c": 1.48, "at 32° from a": 1.5, "along b": 1.5}, "birefringence_at_long_wavelengths": 0.017, "birefringence_at_589_nm": 0.017, "abbe_number": 91, "onset_of_direct_absorption_at_1_per_μm_eV": 8.88, "onset_above_band_gap_eV": 1.33, "onset_of_direct_absorption_at_10_per_μm_eV": 9.67, "direct_absorption_at_589_nm_per_μm": 0, "efficiency_of_an_ideal_solar_cell_0.5_μm_thick_by_direct_absorption_percent": 0.0}, "ground_state": {"method": "r²SCAN", "program": "dft", "energy_above_hull_meV_per_atom": 0, "magnetic_order": "none"}, "notes_on_the_results": {"notes": ["Every transition is moved up by 1.15 eV, which makes the least direct gap 7.56 eV, as in HSE06. That is also its band gap, to within 0.02 eV.", "The transition across r²SCAN's least direct gap, at Γ, is forbidden or nearly so: its Kane energy 2|p|²/m is under 0.01 eV. The first transition at that point whose mean Kane energy is 1 eV or more lies 1.76 eV higher.", "Direct absorption that is under 1 per μm, but can still matter in a thick piece, begins at the least direct gap of 7.56 eV.", "Some polarisation reaches 1 per μm at 8.74 eV, and at 9.05 eV all of them do, a spread of 0.31 eV. The first polarisation lies nearly perpendicular to the ab plane and the last along a, 85° apart.", "Up to 15 eV, the mean ε₂, smoothed, has a peak of 2.5 at 11.0 eV."]}, "run_times": {"this_property": ["HSE06 single point with band energies (36 atoms, 15 k-points, bands at 6 k-points): 70 s on 16 vCPUs (AMD EPYC).", "r²SCAN single point with independent-particle optics, 2 runs (36 atoms, 48 k-points): 28 s (1 k-point for the optics, 73 empty bands) and 6.1 min (113 empty bands) on 16 vCPUs (AMD EPYC).", "Together these used 2.1 vCPU-hours."]}}